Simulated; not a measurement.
{"formula": "Ti2CS", "space_group": "P6_3/mmc", "property": "plasma frequency and Fermi velocity", "method": {"name": "r²SCAN", "program": "The DFT code and BoltzTraP2 26.3.1", "known_error": "In our tests on 28 metals, its plasma frequencies missed the measured ones by 13% in the median and were mostly too high, most of all in the magnets Fe and FeSn, at 1.7 and 2.6 times the measured."}, "notes": ["BoltzTraP2 interpolated the bands from 2700 irreducible k-points. The sums over the Fermi surface are at 300 K, without spin–orbit coupling. The plasma frequency is Drude's, unscreened. All electrons are taken to have one mean free path λ, which isn't calculated. Correlations that make electrons heavier are left out."], "caution": "Some of these results are doubtful; see the notes after them.", "structure": {"cell": {"a": 3.203, "c": 11.222}, "sites": [["Ti", "4f", "1/3", "2/3", 0.599], ["C", "2a", 0, 0, 0], ["S", "2c", "1/3", "2/3", 0.25]], "relaxed_in": "r²SCAN", "starting_structure": "a measured one from the Crystallography Open Database"}, "values": {"plasma_frequency_eV": 2.72, "rms_fermi_velocity_1e5_m_per_s": 3.88, "resistivity_times_mean_free_path_1e-16_ohm_m2": 29.4, "lowest_plasma_frequency_eV": 2.43, "highest_plasma_frequency_eV": 2.85, "resistivity_times_mean_free_path_along_best_axis_1e-16_ohm_m2": 26.9, "resistivity_times_mean_free_path_along_worst_axis_1e-16_ohm_m2": 36.4}, "ground_state": {"method": "r²SCAN", "program": "dft", "energy_above_hull_meV_per_atom": 0, "magnetic_order": "none"}, "notes_on_the_results": {"notes": ["The plasma frequency is 2.85 eV in the ab plane and 2.43 along c, with a root mean square of 2.72.", "The resistivity times λ is 26.9 × 10⁻¹⁶ Ω m² in the ab plane and 36.4 along c, with a harmonic mean of 29.4.", "A check of the slopes at some points suggests that the interpolation makes the plasma frequency about 5% too low."]}, "run_times": {"this_property": ["r²SCAN single point with band energies, 2 runs (8 atoms, 576 k-points): 5 s (bands at 81 k-points) and 7 s (bands at 176 k-points) on 4 vCPUs (AMD EPYC).", "r²SCAN single point with band energies, 8 runs (8 atoms, 576 k-points): from 5 s (bands at 320 k-points) to 18 s (bands at 1,350 k-points) on 16 vCPUs, summing to 70 s.", "BoltzTraP2, band interpolation and Boltzmann transport, 5 runs (8 atoms, 5 bands): from 4 s (81 irreducible k-points) to 62 s (2,700 irreducible k-points) on 4 vCPUs (Intel Xeon), summing to 86 s.", "Together these used 25 vCPU-minutes."]}}